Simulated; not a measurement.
{"formula": "GeSb2Te4", "space_group": "R3m", "property": "point defect", "of": {"defect": "Sn on Sb's site", "site": ["Sb", "3a", 0, 0, 0.5739]}, "method": {"name": "r²SCAN+rVV10 supercell at one k-point, searched from several starting structures in PBEsol, corrected for its size, and set against HSE06's band edges", "program": "VASP 6.6.1, with our DFT code for the band edges and the permittivity, and pydefect 0.10.1 for the correction", "known_error": "Twenty donors' levels were 0.15 eV from measured ones on average, but the seven deeper than 0.1 eV were 0.4 off and the worst 1.4; formation energies were 0.5 eV off for Schottky and Frenkel pairs, nearly all in halides, and a like calculation of neutral oxygen vacancies was 0.8 eV off."}, "notes": ["Only the nearest neighbours are listed, so longer bonds may be left out.", "The remaining notes are on the crystal's structure and ground state.", "Without spin–orbit coupling, a narrow gap in r²SCAN+rVV10 of a compound of Sb, Te, Hg or Tl can be too wide as well as too narrow.", "With spin–orbit coupling a gap in r²SCAN+rVV10 is usually too narrow, so it needn't be nearer the real one than the gap without."], "caution": "Some of these results are doubtful; see the notes after them.", "structure": {"cell": {"a": 4.243, "c": 41.948}, "sites": [["Ge", "3a", 0, 0, 0], ["Sb", "3a", 0, 0, 0.1452], ["Sb", "3a", 0, 0, 0.5739], ["Te", "3a", 0, 0, 0.2821], ["Te", "3a", 0, 0, 0.4379], ["Te", "3a", 0, 0, 0.7], ["Te", "3a", 0, 0, 0.8603]], "relaxed_in": "r²SCAN+rVV10", "starting_structure": "a calculated one from the Materials Project"}, "values": {"host_band_gap_eV": 0.4, "stable_charges": [0, -1], "transition_levels": [{"charges": "0/-1", "above_valence_band_eV": 0.0, "below_conduction_band_eV": 0.4, "kind": "shallow acceptor"}], "formation_energy_with_fermi_level_at_valence_band_top_eV": {"0": -0.09, "-1": -0.09}, "formation_energy_with_fermi_level_in_mid_gap_eV": -0.29, "growth_for_these_energies": {"favours_the_defect": "most", "chemical_potentials_from_elements_at_0_K_eV": {"Sn": -0.49, "Sb": -0.11}, "in_equilibrium_with": ["the phases into which the crystal would decompose, in its place", "elemental Ge", "solid GeSbTe₃ (structure by analogy)", "solid GeSb₆Te₁₀ (structure by analogy)", "solid SnSb₆Te₁₀ (structure by analogy)"]}}, "ground_state": {"method": "r²SCAN+rVV10", "program": "our DFT code", "energy_above_hull_meV_per_atom": 15, "magnetic_order": "none"}, "notes_on_the_results": {"notes": ["Charges from +1 to −1 were calculated, in a supercell of 49 atoms whose images lie 11.2 Å apart. There, at one mean-value k-point, away from Γ, VASP relaxed nine defect structures with PBEsol, and then, with r²SCAN+rVV10, the best at each charge that the defect held. A relaxation stops, often at its first step in the second functional, once it is predicted to gain under 4 meV more in the first or 8 meV in the second, and that gain is counted. One that runs out of steps may have up to 50 meV left. The size correction (after Kumagai and Oba) uses a static permittivity of 34 to 156 by axis, from our DFT code's perturbation theory with r²SCAN. That functional gives this crystal a direct gap of only 0.25 eV, so the permittivity is a rough one, from a coarse k-mesh that avoids the points of high symmetry. Of two sites it is on the one that is lowest at a charge of −1, by 0.02 eV in PBEsol. Its other charges were started only there, and on another site its levels may differ.", "Aligned by the mean electrostatic potential, HSE06's valence-band top lies 0.05 eV below r²SCAN+rVV10's, and its conduction-band bottom 0.07 eV above r²SCAN+rVV10's, whose gap is 0.28 eV with the supercell's settings. Spin–orbit coupling is left out, and may narrow that gap by up to a few tenths of an eV. Unless it is said below, a deep level stays put while those edges move, so its depth changes by that edge's shift.", "The level (0/−1) is shallow: no deeper state of its hole was found by a search that began in PBEsol, and a hydrogen-like model with a calculated band mass of 0.24 free-electron masses binds it by under 0.01 eV.", "At a charge of −1, it has 6 Te at 3.06 to 3.17 Å, where Sb had 6 Te at 3.00 to 3.14 Å.", "These energies put the crystal 15 meV per atom above its competing phases of other formulas, which is within the functional's error, so it is taken as level with them, which narrows the chemical potentials' range or fixes them.", "When neutral it costs about nothing, so it mixes freely with the host.", "The remaining notes are on the crystal's structure and ground state.", "Another structure of this formula, one from Alexandria in space group R-3m, lies 7 meV per atom below the crystal."]}, "run_times": {"this_property": ["Our DFT code, r²SCAN single point, 2 runs (7 atoms): 5 s (49 k-points) and 8 s (196 k-points) on 4 vCPUs (AMD EPYC 9R45).", "Our DFT code, r²SCAN single point with band energies, 4 runs (7 atoms): from 6 s (121 k-points, bands at 3 k-points) to 14 s (121 k-points, bands at 88 k-points) on 4 vCPUs, summing to 39 s.", "Our DFT code, HSE06 single point with band energies, 2 runs (7 atoms, 100 k-points, bands at 3 k-points): 74 to 80 s each on 16 vCPUs (AMD EPYC).", "Our DFT code, r²SCAN DFPT permittivity and Born charges with their ground state (7 atoms, 49 k-points): 4.8 min on 4 vCPUs (Intel Xeon 6975P-C).", "Our DFT code, r²SCAN DFPT Γ-point phonons with their ground state (7 atoms, 49 k-points): 14 min on 4 vCPUs (AMD EPYC 9R45).", "pydefect, finite-size charge corrections, 8 runs: 2 to 3 s each on 4 vCPUs (AMD EPYC), summing to 21 s.", "Its runs, timed or not, include those on the perfect crystal, and any on an element, but not those behind its hull of competing phases."]}}